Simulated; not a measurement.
{"formula": "KVS2", "space_group": "C2/c", "property": "a calculation that gave no result", "of": {"calculation": "a fit to the energies of spin orders", "settings": {"transition": "Néel"}}, "method": {"name": "a fit to the energies of spin orders, for the crystal as relaxed in r²SCAN+rVV10", "program": "The DFT code for the ground state"}, "notes": ["The remaining notes are on the crystal's structure and ground state.", "Without a U, the gap in r²SCAN+rVV10 of a compound with moments on an open d shell can be several times too narrow.", "r²SCAN+rVV10 can choose the wrong magnetic order, or give one to a crystal that really has none."], "caution": "Some of these results are doubtful; see the notes after them.", "structure": {"cell": {"a": 12.747, "b": 5.666, "c": 12.885, "beta": 119.28}, "sites": [["K", "8f", 0.1845, 0.113, 0.1045], ["V", "4e", 0, 0.3647, 0.25], ["V", "4e", 0, 0.8798, 0.25], ["S", "8f", 0.036, 0.372, 0.6381], ["S", "8f", 0.1583, 0.1175, 0.3532]], "relaxed_in": "r²SCAN+rVV10", "starting_structure": "a calculated one, made by putting other elements into a structure from the Materials Project or the Crystallography Open Database and relaxing it with the learned potential PET-OMat"}, "ground_state": {"method": "r²SCAN+rVV10", "program": "dft", "energy_above_hull_meV_per_atom": 91, "magnetic_order": "antiferromagnetic"}, "notes_on_the_results": {"notes": ["Those differ slightly, which adds to the error of any difference between the runs, and can by itself fail a check.", "The calculation in r²SCAN+rVV10 gave no ordering temperature. The couplings were to be fitted to the energies of collinear orders. 13 runs were made, in cells of up to 64 atoms, of which 7 are left out, for moments that changed their sizes or directions. The k-meshes have 12 to 24 points. That leaves too few to fix the couplings, so there are no values. Spins that turn over or change size with their order don't follow a Heisenberg model.", "The remaining notes are on the crystal's structure and ground state.", "The crystal's relaxation began in space group Fddd with 16 atoms in the primitive cell, and didn't keep that symmetry.", "Another structure of this formula, one built by analogy with a form of KCrS₂, in space group R-3m, lies 56 meV per atom below the crystal."]}, "run_times": {"this_calculation": ["r²SCAN+rVV10 single point, 14 runs (spin-polarised): from 19 s to 1.8 min (both of those: 32 atoms, 24 k-points) on 16 vCPUs (Intel Xeon), summing to 10 min.", "r²SCAN+rVV10 single point (32 atoms, 24 k-points, spin-polarised): 8.4 min on 16 vCPUs (Intel Xeon).", "Together these used 5.0 vCPU-hours."]}}